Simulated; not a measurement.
{"material": "amorphous Ti₄₅Zn₃₁Ba₁₅Ta₉ oxide", "nominal_atomic_percent": {"Ba": 5.8, "O": 61.32, "Ta": 3.48, "Ti": 17.41, "Zn": 11.99}, "how_its_cells_were_made": "The learned potential PET-MAD-S 1.6 cooled 6 melts of about 100 atoms (starting temperature 3100 to 3700 K) at 69 to 81 K/ps, with its pressure corrected to DFT's, to 45% of their starting temperature, and then to 300 K in a few ps. VASP, in r²SCAN+rVV10 without spin, then relaxed each glass's atoms and volume at 0 K. Springs kept the hot anions from pairing. So fast a quench leaves more disorder than a real glass has, and the composition may really crystallise or unmix.", "cell": "Number 2 of 6. One cell's values scatter about the glass's.", "atoms_in_the_cell": {"Ba": 6, "O": 64, "Ta": 4, "Ti": 18, "Zn": 12}, "structure": {"method": "A learned potential's quench, last relaxed in r²SCAN+rVV10 by our DFT code.", "cubic_cell_side_angstrom": 11.082, "positions_angstrom": {"Ba": [[9.13, 3.2, 8.6], [5.57, 8.19, 0.57], [1.63, 8.65, 8.52], [6.21, 5.72, 7.62], [5.29, 2.18, 6.01], [9.56, 11.01, 2.67]], "O": [[7.62, 1.28, 4.57], [10.12, 4.86, 10.84], [4.46, 10.79, 3.55], [10.27, 8.25, 1.94], [10.6, 2.06, 4.4], [5.33, 3.09, 0.82], [8.19, 6.66, 0.99], [3.88, 9.77, 8.91], [7.36, 3.87, 5.66], [3.48, 6.74, 7.55], [7.96, 9.29, 0.86], [2.53, 2.41, 5.25], [1.31, 3.99, 3.84], [0.26, 10.92, 9.01], [7.17, 7.99, 6.73], [4.21, 5.91, 1.5], [10.11, 3.89, 6.25], [8.04, 6.98, 4.33], [4.45, 4.6, 9.32], [3.15, 6.12, 4.23], [0.08, 2.32, 9.93], [1.98, 8.94, 2.94], [2.3, 0.84, 10.32], [3.52, 0.32, 6.68], [1.68, 0.0, 4.11], [4.33, 3.86, 3.7], [1.18, 6.36, 1.72], [1.0, 10.31, 1.03], [2.29, 3.93, 0.75], [2.61, 7.86, 0.33], [8.36, 3.46, 1.45], [0.55, 5.58, 8.19], [2.75, 1.5, 2.24], [6.36, 11.07, 6.95], [8.96, 9.85, 7.15], [8.63, 7.9, 9.49], [5.55, 7.74, 3.15], [7.07, 0.7, 1.91], [0.96, 10.3, 6.38], [0.71, 1.75, 6.84], [5.92, 10.53, 10.33], [8.97, 4.08, 3.82], [0.04, 1.82, 1.37], [1.52, 4.79, 6.24], [2.18, 5.8, 9.88], [6.49, 3.1, 8.12], [10.83, 6.39, 4.76], [10.43, 9.3, 4.43], [7.28, 1.97, 10.5], [3.92, 4.42, 6.55], [4.55, 1.76, 9.65], [4.79, 8.66, 5.79], [5.6, 6.25, 5.16], [6.53, 5.06, 2.87], [8.98, 1.36, 6.65], [9.53, 0.08, 11.01], [11.06, 7.99, 10.68], [7.2, 4.68, 10.21], [3.84, 10.29, 0.86], [2.05, 8.04, 5.67], [7.32, 9.75, 4.57], [10.61, 7.78, 7.16], [8.9, 6.03, 7.24], [2.35, 3.24, 8.6]], "Ta": [[2.52, 4.99, 8.05], [0.23, 0.55, 10.84], [5.7, 3.26, 9.76], [2.97, 10.71, 2.48]], "Ti": [[4.98, 6.02, 3.25], [2.05, 0.7, 5.85], [3.64, 7.24, 5.78], [0.51, 3.15, 5.53], [1.06, 9.33, 4.73], [10.63, 6.0, 6.58], [4.21, 10.99, 10.18], [7.86, 10.93, 6.1], [6.97, 2.33, 1.16], [7.63, 5.14, 4.29], [3.05, 4.23, 4.93], [8.4, 4.96, 0.44], [9.14, 8.1, 0.34], [2.62, 5.98, 0.62], [8.84, 7.99, 7.69], [1.04, 8.37, 1.21], [6.54, 8.03, 4.97], [8.77, 2.69, 5.11]], "Zn": [[1.04, 2.27, 2.92], [4.78, 9.99, 7.22], [1.45, 1.52, 8.6], [7.64, 10.98, 10.86], [2.9, 2.71, 10.45], [3.76, 3.18, 1.99], [10.45, 0.03, 7.28], [0.32, 3.52, 0.4], [0.12, 6.2, 9.96], [1.15, 5.92, 3.58], [6.32, 10.99, 3.46], [9.72, 7.63, 3.71]]}}, "density": {"method": "The volume that VASP's r²SCAN+rVV10 gave after the learned potential's quench.", "known_error": "It was 4% from the measured density (root mean square) in 45 oxide glasses and dense films.", "g_per_cm3": 5.15}, "thermal_conductivity": {"method": "Calculated by the harmonic theory of Allen and Feldman, in r²SCAN+rVV10 without spin, by our plane-wave PAW DFT code. That relaxed the cell's atoms again at its volume, to 0.003 eV/Å, and found its force constants by perturbation theory, at 500 eV and Γ. They were interpolated to 4×4×4 wavevectors, with the long-ranged forces of the Born charges. A mode's diffusivity sums its couplings to the others by the heat flux, and we gave that sum's delta function a Gaussian's standard deviation of 1 meV, which is four spacings of the lower half of the modes. The modes have Bose–Einstein statistics, and the structure is frozen at every temperature. Anharmonicity, the long free paths of sound waves, any electrons' heat and a film's interfaces are left out.", "known_error": "It usually reads low, and it failed its check on films. For about 55 bulk oxide glasses at room temperature, it gave a median 0.8 of the measured value, and 0.65 to 1.1 for eight in ten. About a quarter of those were measured as diffusivities, which we multiplied by our own heat capacities. For 19 oxide and nitride films the median was 0.8 too, but that range was 0.5 to 1.6, and it predicted the changes between one laboratory's films no better than assuming none. In–Zn and In–Ga–Zn oxides read 0.45 to 0.75, and no oxide of Hf or Zr could be checked. Other temperatures are nearly unchecked, and the cold values can be much lower still, as Si₃N₄'s was at 100 K.", "at_300_k_w_per_m_k": 0.793, "along_x_y_and_z_at_300_k_w_per_m_k": [0.839, 0.835, 0.705], "by_temperature_w_per_m_k": {"100 K": 0.405, "150 K": 0.553, "200 K": 0.66, "250 K": 0.737, "300 K": 0.793, "400 K": 0.864, "500 K": 0.904, "600 K": 0.928}}, "dielectric_response": {"method": "Perturbation theory in r²SCAN+rVV10 by our DFT code, on a shifted 2×2×2 mesh, with the ions' part from the harmonic modes at Γ. One soft mode can dominate that part in a cell.", "known_error": "These weren't themselves checked against measurements. In 356 oxide cells both constants were a median 2% above those of a method in VASP, whose static constant erred by about 25% against measured oxides. That one was 1.6 to 1.8 times too high for five of nine films with much La or Zr, and only 0.4 to 0.6 of the four highest measured constants, those of Nb₂O₅, SrTa₂O₆, LaLuO₃ and a bismuth borate.", "electronic_dielectric_constant": 4.37, "static_dielectric_constant": 24.4, "mean_born_charges_e": {"Ba": 2.86, "O": -2.35, "Ta": 5.86, "Ti": 4.59, "Zn": 2.29}}, "run_times": ["r²SCAN+rVV10 relaxation, perturbation theory with a field and Allen–Feldman sums in our DFT code (104 atoms): 828 s on 16 vCPUs (AMD EPYC)."]}